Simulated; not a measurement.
{"formula": "Mg3Pd2Ga2", "space_group": "R-3m", "property": "Bader charges", "method": {"name": "r²SCAN, with Bader's analysis of the density", "program": "our DFT code", "known_error": "In our tests on over 100 crystals, our DFT code's and VASP's mean charges of an element differed by 0.01 e in the median, and by about 0.3 e at most, in perchlorates, where our DFT code's match a calculation with all the electrons."}, "notes": ["Sites are numbered by element in the order of the structure's list, and are given only where an element's atoms differ by 0.05 e or more.", "A Bader charge is not an oxidation state: in a salt it's usually smaller, and in an alloy it also counts how the atoms share the space.", "Our own script averages the atoms' charges, and gives any maximum of the density on a bond between two like atoms of a non-metal or metalloid to those atoms.", "Electrons between the atoms, as in an electride, count as an atom's unless the density has a maximum there."], "values": {"mean_charges_e": {"Mg": 1.55, "Pd": -1.99, "Ga": -0.34}, "charges_of_unlike_sites_e": {"Mg1": 1.6, "Mg2": 1.52}, "mean_basin_volumes_Å3": {"Mg": 6.4, "Pd": 29.5, "Ga": 20.5}}, "structure": {"cell": {"a": 4.413, "c": 21.22}, "sites": [["Mg", "3a", 0, 0, 0], ["Mg", "6c", 0, 0, 0.1335], ["Pd", "6c", 0, 0, 0.2638], ["Ga", "6c", 0, 0, 0.4002]], "relaxed_in": "r²SCAN", "starting_structure": "a calculated one from the Alexandria database"}, "ground_state": {"method": "r²SCAN", "program": "our DFT code", "energy_above_hull_meV_per_atom": 1, "magnetic_order": "none"}, "run_times": {"this_property": ["Our DFT code, r²SCAN single point with Bader charges (7 atoms, 864 k-points): 13 s on 4 vCPUs (AMD EPYC)."]}}